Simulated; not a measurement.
{"material": "amorphous Hf₇₅Si₁₇La₈ oxide", "family": "amorphous high-κ oxides", "design": {"base": "Hf", "second": "La", "second_percent": 8, "third": "Si", "third_percent": 17, "fourth": null, "fourth_percent": 0, "nitrogen": 0}, "nominal_atomic_percent": {"Hf": 25.34, "La": 2.7, "O": 66.22, "Si": 5.74}, "method": "The learned potential PET-MAD-S 1.6 cooled 6 melts of about 99 atoms (starting temperature 4100 to 4500 K) at 91 to 99 K/ps, with its pressure corrected to DFT's, to 45% of their starting temperature, and then to 300 K in a few ps. r²SCAN+rVV10 then relaxed each glass's atoms and volume at 0 K. Springs kept the hot anions from pairing. So fast a quench leaves more disorder than a real glass has, and the composition may really crystallise or unmix. VASP then calculated the cells in r²SCAN+rVV10 at one k-point, without spin. A cell counts as relaxed if no force is over 0.15 eV/Å. A learned potential proposes how the ions follow a strain or a field, and directions in which it slides are pinned. That can leave one cell's modulus a fifth too high. The moduli are Voigt's averages, an upper bound. Neighbours are counted within 1.32 times the cation's usual distance to its three nearest anions, and their means are over the cations. The mean bond length averages each kind of bond's median. The formation energy is from the elements' crystals and molecules, whose runs had their own cutoff and k-meshes, with no correction. The electrons' responses are plain r²SCAN's. The spectrum is of independent electrons on a finer mesh, with the empty bands raised by HSE06's shift. Tauc's line is fitted where α is 30,000 to 200,000 per cm, and no gap is given where it ends well below the cells' lowest transitions. The index is at 633 nm, from ε∞ in a finite field, with that spectrum's dispersion.", "check_against_measurements": {"summary": "Against measurements on dense films and bulk glasses of oxides and oxynitrides, this method's mean error, and its root-mean-square error in a change, were: density 1% low and 5% (45 cases); Young's modulus 18% low and 21% (29 cases); index 1% high and 3% (34 cases); dielectric constant κ 3% low and 37% (76 cases); Tauc gap 13% low and 23% (31 cases, and 1 with no value). Over amorphous materials of all sorts, they were 1% high and 2% for 50 bond lengths, and 1% high and 13% for 53 coordination numbers. No formation energy or thermal conductivity was compared.", "properties": {"density": {"bar": "met", "least_change_taken_as_resolved": "12%"}, "Young's modulus": {"bar": "missed, with an error in a change of 21% (23% among films), against a bar of 11% and 64% for predicting no change", "least_change_taken_as_resolved": "26%"}, "refractive index": {"bar": "missed, with an error in a change of 4.1% among films, against a bar of 3.5% and 19% for predicting no change", "least_change_taken_as_resolved": "7%"}, "dielectric constant κ": {"bar": "missed, with an error in a change of 37% (45% among films), against a bar of 15% and 90% for predicting no change", "least_change_taken_as_resolved": "57%"}, "Tauc gap": {"bar": "missed, with an error in a change of 23%, against a bar of 9% and 39% for predicting no change", "least_change_taken_as_resolved": "26%"}, "mean bond length": {"bar": "missed, with an error in a change of 2.7% among films, against a bar of 2% and 22% for predicting no change", "least_change_taken_as_resolved": "4%"}, "mean coordination number": {"bar": "missed, with an error in a change of 13% (15% among films), against a bar of 10% and 69% for predicting no change", "least_change_taken_as_resolved": "17%"}}}, "density_g_per_cm3": {"mean": 8.082, "standard_error": 0.06, "cells": 6}, "youngs_modulus_gpa": {"mean": 132.211, "standard_error": 5.672, "cells": 6}, "refractive_index": {"mean": 1.992, "standard_error": 0.01, "cells": 4}, "static_dielectric_constant": {"mean": 16.041, "standard_error": 0.837, "cells": 4}, "tauc_gap_ev": {"mean": 5.653, "standard_error": 0.098, "cells": 4}, "mean_coordination": {"mean": 6.165, "standard_error": 0.059, "cells": 6}, "mean_bond_length_angstrom": {"mean": 2.095, "standard_error": 0.011, "cells": 6}, "formation_energy_ev_per_atom": {"mean": -3.605, "standard_error": 0.008, "cells": 6}, "reuss_lower_bound_on_youngs_modulus_gpa": 121.694, "neighbours": {"Hf": {"O": {"number": 6.453, "median_distance_angstrom": 2.105}}, "La": {"O": {"number": 7.688, "median_distance_angstrom": 2.546}}, "O": {"Hf": {"number": 2.469, "median_distance_angstrom": 2.105}, "La": {"number": 0.314, "median_distance_angstrom": 2.546}, "Si": {"number": 0.362, "median_distance_angstrom": 1.638}}, "Si": {"O": {"number": 4.176, "median_distance_angstrom": 1.638}}}, "spectrum": {"note": "Near and below the gap it includes the defect states that so fast a quench leaves.", "photon_energy_ev": [4.7, 5.2, 5.7, 6.2, 6.7, 7.2, 7.7, 8.2, 8.7], "epsilon_2": [0.0, 0.0, 0.035, 0.371, 1.245, 2.588, 3.713, 4.378, 4.652]}, "notes_on_the_results": {"remarks": ["HSE06's highest filled and lowest empty levels at Γ, which may be a defect's, lie 5.33, 5.72, 5.56, 5.63 eV apart in the cells. It puts the six levels on each side of the gap 1.15 eV further apart, on average, than r²SCAN does.", "Tauc's line is fitted to the cells' mean r²SCAN spectrum of independent electrons, raised by that much, where α is 30,000 to 200,000 cm⁻¹. α first reaches 10,000 cm⁻¹ at 5.85 eV and 100,000 cm⁻¹ at 6.50 eV.", "The cells' own indices are 1.993, 2.019, 1.986, 1.969, and those cells' mean density is 8.014 g/cm³."]}, "run_times": ["melt and quench on the learned potential PET-MAD-S 1.6 (with VASP's single points, to correct its pressure), 6 runs (98 to 100 atoms): 8,262 to 12,620 s each on 4 vCPUs (AMD EPYC).", "r²SCAN+rVV10 relaxation in VASP, 6 runs (98 to 100 atoms): 556 to 9,667 s each on 16 vCPUs (AMD EPYC).", "r²SCAN response to a field in VASP, 4 runs (98 to 100 atoms): 1,251 to 2,373 s each on 16 vCPUs (AMD EPYC, Intel Xeon).", "r²SCAN+rVV10 force constants in VASP, 4 runs (98 to 100 atoms): 762 to 912 s each on 16 vCPUs (AMD EPYC).", "r²SCAN+rVV10 elastic constants in VASP, 6 runs (98 to 100 atoms): 987 to 1,738 s each on 16 vCPUs (AMD EPYC, Intel Xeon).", "HSE06 levels in VASP, 4 runs (98 to 100 atoms): 201 to 337 s each on 16 vCPUs (AMD EPYC, Intel Xeon).", "r²SCAN optical spectrum in VASP, 4 runs (98 to 100 atoms): 636 to 1,191 s each on 16 vCPUs (AMD EPYC, Intel Xeon)."]}